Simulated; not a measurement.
{"formula": "Sr2Cu3O4Cl2", "space_group": "I4/mmm", "property": "dielectric response", "method": {"name": "PBEsol+U (U = 7 eV on Cu) perturbation theory, at 0 K, in its magnetic order and averaged over that order's domains", "program": "dft", "known_error": "In our tests of PBEsol on magnetic insulators, nearly all with a U, the electronic permittivity was typically 17% above the measured one (17 crystals, whose mean errors ran from 5 to 40%), and the static one typically 15% off, mostly too high, and at worst by about 43% (19, many measured at room temperature)."}, "notes": ["The indices and the reflectance, at normal incidence, hold well below the gap and above the vibrations, and the polarisability is by Clausius and Mossotti's relation. A single permittivity is a mean over directions, and the single index and the reflectance follow from the mean electronic permittivity. The principal indices are listed lowest first, and the birefringence is their spread.", "Tensors have x along a and y in the plane of a and b, and a Born tensor is that of the atom at its site's listed position, with a row for each direction of the field. An element's sites are numbered in the structure's order.", "The listed frequencies are harmonic, at Γ and transverse, with each degenerate set given once. Stability away from Γ wasn't calculated.", "The remaining notes are on the crystal's structure and ground state.", "r²SCAN can choose the wrong magnetic order, or give one to a crystal that really has none."], "caution": "Some of these results are doubtful; see the notes after them.", "structure": {"cell": {"a": 5.442, "c": 12.76}, "sites": [["Sr", "4e", 0, 0, 0.3622], ["Cu", "2a", 0, 0, 0], ["Cu", "4c", 0, 0.5, 0], ["O", "8h", 0.2515, 0.2515, 0], ["Cl", "4d", 0, 0.5, 0.25]], "relaxed_in": "r²SCAN", "starting_structure": "a measured one from the Crystallography Open Database"}, "values": {"static_permittivity": 10.6, "electronic_permittivity": 4.93, "ionic_permittivity": 5.68, "refractive_index": 2.22, "principal_refractive_indices": [1.823, 2.393, 2.393], "birefringence": 0.57, "reflectance_below_the_gap": 0.143, "electronic_polarisability_Å3_per_formula_unit": 25.0, "static_permittivity_tensor": [[10.7, 0, 0], [0, 10.7, 0], [0, 0, 10.4]], "electronic_permittivity_tensor": [[5.73, 0, 0], [0, 5.73, 0], [0, 0, 3.32]], "born_charges_e": [{"site": "Sr", "mean": 2.55, "tensor": [[2.59, 0, 0], [0, 2.59, 0], [0, 0, 2.46]]}, {"site": "Cu1", "mean": 1.7, "tensor": [[2.33, 0, 0], [0, 2.33, 0], [0, 0, 0.43]]}, {"site": "Cu2", "mean": 2.02, "tensor": [[2.37, 0, 0], [0, 2.72, 0], [0, 0, 0.97]]}, {"site": "O", "mean": -2.07, "tensor": [[-2.53, 0.4, 0], [0.4, -2.53, 0], [0, 0, -1.14]]}, {"site": "Cl", "mean": -1.29, "tensor": [[-1.25, 0, 0], [0, -1.25, 0], [0, 0, -1.37]]}], "infrared_active_frequencies_cm-1": [84, 106, 125, 134, 146, 230, 293, 314, 472, 600], "permittivity_that_each_adds": [0.83, 0.01, 0.05, 1.16, 2.0, 0.0, 0.3, 0.1, 0.77, 0.45], "other_optical_frequencies_cm-1": [105, 121, 137, 138, 175, 176, 188, 290, 454, 536, 617], "highest_polar_longitudinal_frequency_cm-1": 646}, "ground_state": {"method": "r²SCAN", "program": "dft", "energy_above_hull_meV_per_atom": 23, "magnetic_order": "ferrimagnetic", "kind_of_order_is_decided_in_this_method": false}, "notes_on_the_results": {"notes": ["In r²SCAN the gap is under 0.3 eV, so the crystal was relaxed again in PBEsol+U, with a U of 7 eV on Cu. These results are for that crystal, and the structure that is given is the one from which it began. The new cell is 2.4% smaller, and its gap on the k-mesh is 0.46 eV.", "The k-mesh may be coarse for the vibrations. It wasn't refined further, since a small error in their forces would change the static permittivity by under 4%.", "Of the 5.68 that the ions add to the mean permittivity, 2.00 comes from the vibration at 146 cm⁻¹ (kinetic energy 54% Sr and 34% Cl), 1.16 from that at 134 cm⁻¹ (53% Sr and 39% Cl) and 0.83 from that at 84 cm⁻¹ (86% Cu and 12% Cl). The polar vibrations' mean frequency, weighted by what each adds and taken over inverse squares, is 140 cm⁻¹.", "The lowest optical vibration's kinetic energy is 86% Cu and 12% Cl, and the highest one's 100% O.", "With so narrow a gap the electronic permittivity can be far off.", "The structure's symmetry forbids piezoelectricity.", "The remaining notes are on the crystal's structure and ground state.", "The magnetic order is undecided, since the lowest states are too close to rank with confidence.", "Without a U, the gap in r²SCAN of a compound with moments on an open d shell can be several times too narrow."]}, "run_times": {"this_property": ["PBEsol+U single point, 6 runs (11 atoms, spin-polarised): from 4 s (72 k-points) to 14 s (200 k-points) on 4 vCPUs, summing to 55 s.", "PBEsol+U search for the lowest filling of the orbitals, 2 runs (11 atoms, 16 k-points, spin-polarised, light settings): 5 to 8 s each on 4 vCPUs.", "PBEsol+U relaxation (11 atoms, 120 k-points, spin-polarised, 5 steps): 9 s on 16 vCPUs (Intel Xeon).", "PBEsol+U single point with band energies (11 atoms, 200 k-points, bands at 117 k-points, spin-polarised): 12 s on 16 vCPUs (Intel Xeon).", "PBEsol+U single point with band energies (11 atoms, 200 k-points, bands at 22 k-points, spin-polarised): 13 s on 4 vCPUs (AMD EPYC).", "PBEsol+U DFPT Γ-point phonons, permittivity and Born charges with their ground state (11 atoms, 75 k-points, further k-points of its own for the field's response, spin-polarised): 1.7 min on 16 vCPUs (Intel Xeon).", "Together these used 39 vCPU-minutes."]}}